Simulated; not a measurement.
{"formula": "RbTlGeS3", "space_group": "C2/m", "property": "relaxed structure and formation energy", "method": {"name": "r²SCAN+rVV10", "program": "our DFT code", "known_error": "On compounds with a large volume per atom in our tests, it missed measured formation enthalpies by 0.06 eV per atom and volumes by 1.7% on average. Its competing phases and elements may have used any of our builds. Put on one zero, their energies agreed within 0.13 meV per atom in nine of ten, but about one magnetic run in fifty ended in another state."}, "notes": ["A learned potential took the relaxation's first steps, and DFT finished it. No distortion of lower symmetry was looked for, except any that an order of spins or orbitals brings, so the crystal may be unstable against one.", "The values with spin–orbit coupling rest on a further run, with no atom moved. All the others leave it out. In our tests on six compounds, our DFT code and VASP differed by 0.01 eV per atom on average in the coupling's effect on the formation energy.", "The hull is built from a list of measured and predicted phases of these elements, in the same method. Most of those were relaxed by a learned potential and then loosely by DFT, which in a few left the potential's cell as it was.", "Without spin–orbit coupling, which lowers free atoms of Tl, Pb, Bi and Po, the cohesive energy is too high.", "A label such as S1 counts that element's sites, in the structure's order.", "The formation energy is relative to bcc Rb, hcp Tl, diamond Ge and orthorhombic S₈.", "The gap in r²SCAN+rVV10 is typically 20 to 30% too narrow, by our tests."], "structure": {"cell": {"a": 12.91, "b": 6.743, "c": 9.463, "beta": 124.53}, "sites": [["Rb", "4i", 0.2035, 0, 0.8264], ["Tl", "4i", 0.4013, 0, 0.6124], ["Ge", "4i", 0.1169, 0, 0.1886], ["S", "4g", 0, 0.2481, 0], ["S", "4i", 0.1108, 0, 0.4125], ["S", "4i", 0.3055, 0, 0.2444]], "relaxed_in": "r²SCAN+rVV10", "before_relaxation": {"source": "a calculated one, made by putting other elements into a structure from the Materials Project or the Crystallography Open Database and relaxing it with the learned potential PET-OMat", "space_group": "C2/m", "cell": {"a": 13.568, "b": 6.932, "c": 9.81, "beta": 125.48}, "sites": [["Rb", "4i", 0.194, 0, 0.8181], ["Tl", "4i", 0.396, 0, 0.5988], ["Ge", "4i", 0.1169, 0, 0.1828], ["S", "4g", 0, 0.2442, 0], ["S", "4i", 0.1177, 0, 0.4069], ["S", "4i", 0.2978, 0, 0.2348]]}}, "values": {"formation_energy_eV_per_atom": -0.82, "energy_above_hull_meV_per_atom": 0, "cohesive_energy_eV_per_atom": 3.57, "band_gap_eV": 2.05, "gap_is_direct": false, "least_direct_gap_eV": 2.42, "density_g_per_cm3": 4.49, "volume_Å3_per_atom": 28.27, "magnetic_order": "none", "formation_energy_with_spin_orbit_eV_per_atom": -0.796, "band_gap_with_spin_orbit_eV": 2.02, "least_direct_gap_with_spin_orbit_eV": 2.39, "dimensions_of_bonding": 3, "is_polar": false, "nearest_neighbours_Å": {"Ge–S": 2.16, "Tl–S": 2.96, "Rb–S": 3.34}, "neighbours": {"Rb": "7 S at 3.34 to 3.62 Å [2 more S at 4.16 Å]", "Tl": "5 S at 2.96 to 3.38 Å [2 more S at 3.56 Å]", "Ge": "4 S (1 at 2.16, 1 at 2.18 and 2 at 2.28 Å) [GeS₄ tetrahedron, angles 94 to 115°]", "S1": "2 Ge at 2.28 Å (86° apart) and 2 Rb at 3.62 Å", "S2": "1 Ge at 2.16 Å, 3 Tl (1 at 3.10 and 2 at 3.38 Å) and 2 Rb at 3.34 and 3.38 Å", "S3": "1 Ge at 2.18 Å, 2 Tl at 2.96 and 3.22 Å and 3 Rb (1 at 3.39 and 2 at 3.43 Å)"}, "shortest_distances_of_other_pairs_Å": {"Ge–Ge": 3.1, "Tl–Ge": 3.59}, "lowest_mixture_of_other_formulas": [{"formula": "Rb2Ge2S5", "space_group": "C2/c", "share_of_atoms": 0.375, "formation_energy_eV_per_atom": -0.922, "structure_is_from": "the Materials Project"}, {"formula": "Tl4GeS4", "space_group": "Cc", "share_of_atoms": 0.375, "formation_energy_eV_per_atom": -0.496, "structure_is_from": "the Materials Project"}, {"formula": "Rb2GeS3", "space_group": "C2/m", "share_of_atoms": 0.25, "formation_energy_eV_per_atom": -1.125, "structure_is_from": "the Materials Project"}], "energy_above_that_mixture_meV_per_atom": -7}, "notes_on_the_results": {"notes": ["Through its 5 S, Tl shares edges with 3 Tl and 1 Ge, and corners with 2 Tl (Tl–S–Tl 173°) and 3 Ge. Through its 4 S, Ge shares edges with 1 Tl and 1 Ge, and corners with 3 Tl. That count leaves out Rb.", "Another structure of this formula, one from OQMD in space group P-1, is level with the crystal, and has nearly the same volume.", "No moments survive from a start with parallel spins.", "The band gap is indirect, from the zone-boundary point k = (0.5, 0.5, 0) to a point near k = (0, 0, 0.33). The least direct gap lies at the zone-boundary point k = (0, 0, 0.5). Here k is in the reciprocal axes of the conventional cell."]}, "run_times": {"relaxation_and_ground_state": ["The learned potential PET-MAD, first guess at the structure, which DFT may not use (12 atoms): 15 s on 4 vCPUs (AMD EPYC).", "Our DFT code, r²SCAN+rVV10 single point, 3 runs (12 atoms): from 5 s (18 k-points) to 14 s (120 k-points) on 4 vCPUs, summing to 29 s.", "Our DFT code, r²SCAN+rVV10 relaxation (12 atoms, 36 k-points, 8 steps): 20 s on 4 vCPUs (AMD EPYC 9R45).", "Our DFT code, r²SCAN+rVV10 single point with band energies, 3 runs (12 atoms, 36 k-points): from 9 s (bands at 11 k-points) to 38 s (bands at 77 k-points) on 4 vCPUs (Intel Xeon), summing to 65 s.", "Our DFT code, r²SCAN+rVV10+SOC single point with band energies (12 atoms, 18 k-points, bands at 13 k-points): 29 s on 4 vCPUs (Intel Xeon Platinum 8488C).", "Together these used 11 vCPU-minutes."]}}